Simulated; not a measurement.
{"guest": "C", "face": "Al₃Ti(110)", "about": "C on the face and between the atoms under it. That bears on whether it gathers at the face of a growing film of Al3Ti, or is buried in it. The face was cut from the crystal with a = 3.83, c = 8.61 Å, with Al outermost.", "coverage": "1 C atom in the cell, or 1.4 on each nm²", "method": "Plane-wave PAW DFT in VASP 6.6.1, with its usual datasets at 450 eV. rev-vdW-DF2 made the structures, from the proposals of the learned potential PET-MAD. RPBE, BEEF-vdW and r²SCAN+rVV10 are single points on those, with all lengths scaled to each one's own lattice. The face is an ideal one, in a small cell with no other defect, and energies are electronic unless they say otherwise. The slab is Al42Ti12, 10.8 Å thick with its lowest 18 atoms held, in a cell of 0.70 nm² by 24.3 Å. Its k-mesh is 3×3 for structures and 4×4 shifted for energies, which are extrapolated from a Gaussian smearing of 0.2 eV, and have a dipole correction. The slab's runs have no spin, and each state was tested for a magnet from one start in rev-vdW-DF2. Against rev-vdW-DF2's, lengths are +1.0% in RPBE, +0.1% in BEEF-vdW, -0.4% in r²SCAN+rVV10. A depth is measured from the surface that a ball of radius 4 Å traces as it rolls over the film's nuclei. An atom is on the face where that is negative, shallow down to 2.15 Å, and deep from there to 5 Å.", "search": "PET-MAD relaxed 167 starts of the atom, on the face and under it, and found 14 minima that leave the other atoms on their sites. DFT relaxed the lowest few of each zone. A zone's state is the lowest that ended there. Any structure in which whole planes of the film had slid was set aside, even if lower, since these values are for the unfaulted film. PET-MAD then tried 35 bands between near minima, and 48 pushes of the atom. A top is the highest saddle that DFT converged on the lowest route that was found between two states, and was followed down on both sides. A route may begin at any site on the face whose depth is less than −0.8 Å, since moves along the face are taken to be easier. A lower state or route may exist, and a hop this near the face needn't have the bulk's barrier.", "known_errors": ["Our check against measurements, mostly quoted ones, had only lone atoms in pure metals, with no halogen and only two on a lattice site. It added the interstitials' zero-point energies. For the deepest H's energy against the enthalpy of solution in the bulk, in 14 cases (H), rev-vdW-DF2 was off by a mean 0.11 eV (24% of their mean size), and by 21% in the changes between them, which met our mark. The first figure is 42% in RPBE, 52% in BEEF-vdW and 23% in r²SCAN+rVV10. For the face's state against the deepest, beside the enthalpy of segregation, in 15 cases (C, S, Si and H), rev-vdW-DF2 was off by a mean 0.29 eV (23% of their mean size), and by 56% in the changes between them, which missed our mark. The first figure is 25% in RPBE, 25% in BEEF-vdW and 30% in r²SCAN+rVV10. Those on a lattice site were off by 0.70 eV (50%) and 0.75 eV (79%), against measurements that we had marked beforehand as weak.", "For the barriers against measured ones, most of which are of diffusion in the bulk and were set beside the inner hop's, in 15 cases (C, H, N and O), rev-vdW-DF2 was off by a mean 0.24 eV (18% of their mean size), and by 34% in the changes between them, which missed our mark. The first figure is 17% in RPBE, 19% in BEEF-vdW and 19% in r²SCAN+rVV10.", "In random samples, the differences between a case's states and tops moved by a mean 0.01 eV (1% of their mean size) and at most 0.10 eV, in 174 cases, with two more k-points each way in rev-vdW-DF2. Lone atoms' formation energies then moved by a mean 0.01 eV (1% of their mean size) and at most 0.14 eV, in 171 cases. The Bader charges' grid wasn't tested.", "Our DFT code, a second code with its own datasets, differed on the energies between states and tops by a mean 0.02 eV (1% of their mean size) and at most 0.14 eV, in 122 cases, and in r²SCAN+rVV10 by a mean 0.02 eV (1% of their mean size) and at most 0.15 eV, in 122 cases. It didn't repeat the formation energies.", "On lattice sites, a larger slab moved those differences in rev-vdW-DF2 by a mean 0.11 eV (13% of their mean size) and at most 0.53 eV, in 18 cases, and the formation energies by a mean 0.09 eV (5% of their mean size) and at most 0.59 eV, in 20 cases.", "Between the atoms, a larger slab moved those differences in rev-vdW-DF2 by a mean 0.08 eV (4% of their mean size) and at most 0.37 eV, in 9 cases, and the formation energies by a mean 0.05 eV (4% of their mean size) and at most 0.20 eV, in 9 cases.", "With three times the starts, on the same potential, 1 of 119 states and 1 of 15 tops were new or over 0.05 eV lower."], "states": {"on the face": {"formation_energy_eV": {"from": "CH4 less 2 H2, in the gas", "rev-vdW-DF2": 2.16, "RPBE": 2.54, "BEEF-vdW": 2.29, "r²SCAN+rVV10": 2.39, "range": "0.38 eV, 16% of their mean size", "signs": "agree"}, "in_rev-vdW-DF2": {"depth_Å": -0.53, "height_over_the_clean_face's_outermost_atoms_Å": 0.13, "nearest_neighbours_Å": {"Ti": [1.96], "Al": [2.01, 2.03, 2.03]}, "bader_charge_e": -2.34, "largest_move_of_a_film_atom_Å": 0.21, "strain_energy_of_the_film_without_its_guests_on_the_structures_mesh_eV": 0.27, "wavenumbers_cm-1": "428 525 540", "it_and_its_neighbours_Å": "C 0.00 0.00 0.13; Ti 1.23 0.65 -1.24; Al -1.28 -0.68 -1.26; Al -0.93 1.80 0.16; Al 0.97 -1.78 0.16"}}, "shallow": {"formation_energy_eV": {"from": "CH4 less 2 H2, in the gas", "rev-vdW-DF2": 1.07, "RPBE": 1.59, "BEEF-vdW": 1.34, "r²SCAN+rVV10": 1.29, "range": "0.52 eV, 39% of their mean size", "signs": "agree"}, "energy_over_that_on_the_face_eV": {"rev-vdW-DF2": -1.1, "RPBE": -0.96, "BEEF-vdW": -0.95, "r²SCAN+rVV10": -1.09, "range": "0.15 eV, 15% of their mean size", "signs": "agree"}, "in_rev-vdW-DF2": {"depth_Å": 1.85, "height_over_the_clean_face's_outermost_atoms_Å": -2.56, "nearest_neighbours_Å": {"Al": [2.02, 2.07, 2.18, 2.18], "Ti": [2.02, 2.05]}, "bader_charge_e": -2.69, "largest_move_of_a_film_atom_Å": 0.19, "strain_energy_of_the_film_without_its_guests_on_the_structures_mesh_eV": 0.21, "wavenumbers_cm-1": "423 601 642", "it_and_its_neighbours_Å": "C 0.00 0.00 -2.56; Al -1.27 -0.67 -3.98; Ti 1.21 0.64 -4.05; Ti -1.27 -0.67 -1.11; Al 1.14 0.60 -0.94; Al -1.05 1.91 -2.61; Al 0.99 -1.95 -2.61"}}, "deep": {"formation_energy_eV": {"from": "CH4 less 2 H2, in the gas", "rev-vdW-DF2": 1.36, "RPBE": 1.86, "BEEF-vdW": 1.64, "r²SCAN+rVV10": 1.59, "range": "0.50 eV, 31% of their mean size", "signs": "agree"}, "energy_over_that_on_the_face_eV": {"rev-vdW-DF2": -0.8, "RPBE": -0.68, "BEEF-vdW": -0.65, "r²SCAN+rVV10": -0.8, "range": "0.15 eV, 20% of their mean size", "signs": "agree"}, "in_rev-vdW-DF2": {"depth_Å": 4.56, "height_over_the_clean_face's_outermost_atoms_Å": -5.3, "nearest_neighbours_Å": {"Al": [2.0, 2.01, 2.18, 2.19], "Ti": [2.01, 2.02]}, "bader_charge_e": -2.74, "largest_move_of_a_film_atom_Å": 0.19, "strain_energy_of_the_film_without_its_guests_on_the_structures_mesh_eV": 0.28, "wavenumbers_cm-1": "402 663 670", "it_and_its_neighbours_Å": "C 0.00 0.00 -5.30; Al 1.23 0.65 -3.86; Al -1.22 -0.65 -6.76; Ti -1.27 -0.67 -3.90; Ti 1.29 0.69 -6.69; Al -1.01 1.94 -5.32; Al 1.03 -1.93 -5.32"}}}, "barriers": {"rates": "By transition-state theory for one atom, at kT/h over the highest in free energy of the top and the two states, with no tunnelling or count of equivalent paths. Only that atom vibrates, harmonically and as in rev-vdW-DF2, with modes under 50 cm⁻¹ raised to that. At a top it has the two modes across its own motion.", "°C": [200, 300, 400], "from the face to the shallow state": {"route": "PET-MAD's route has 5 saddles, of which DFT tried the highest 4.", "inward": {"barrier_eV": {"rev-vdW-DF2": 0.45, "RPBE": 0.53, "BEEF-vdW": 0.54, "r²SCAN+rVV10": 0.57, "range": "0.12 eV, 23% of their mean size"}, "rev-vdW-DF2_zero_point_change_to_the_top_eV": -0.02, "rev-vdW-DF2_prefactor_at_300_°C_per_s": "7.7e+12", "log10_rate_constant_per_s": {"rev-vdW-DF2": [8.4, 9.2, 9.8], "RPBE": [7.4, 8.4, 9.1], "BEEF-vdW": [7.4, 8.4, 9.1], "r²SCAN+rVV10": [7.1, 8.1, 8.8], "range": [1.3, 1.1, 1.0]}}, "outward": {"barrier_eV": {"rev-vdW-DF2": 1.54, "RPBE": 1.49, "BEEF-vdW": 1.49, "r²SCAN+rVV10": 1.66, "range": "0.17 eV, 11% of their mean size"}, "rev-vdW-DF2_zero_point_change_to_the_top_eV": -0.04, "rev-vdW-DF2_prefactor_at_300_°C_per_s": "8.8e+12", "log10_rate_constant_per_s": {"rev-vdW-DF2": [-3.2, -0.3, 1.7], "RPBE": [-2.6, 0.1, 2.1], "BEEF-vdW": [-2.6, 0.2, 2.1], "r²SCAN+rVV10": [-4.4, -1.4, 0.8], "range": [1.8, 1.6, 1.3]}}, "top_in_rev-vdW-DF2": {"depth_Å": 0.08, "height_over_the_clean_face's_outermost_atoms_Å": -0.67, "nearest_neighbours_Å": {"Al": [1.94, 1.96, 2.21], "Ti": [1.98]}, "bader_charge_e": -2.62, "largest_move_of_a_film_atom_Å": 0.67, "strain_energy_of_the_film_without_its_guests_on_the_structures_mesh_eV": 0.94, "wavenumbers_cm-1": "493 606", "it_and_its_neighbours_Å": "C 0.00 0.00 -0.67; Al -1.64 -0.01 0.35; Al 1.43 1.16 0.01; Ti 1.10 -1.54 -1.25; Al -1.14 -0.25 -2.55"}, "minima_on_its_two_sides_in_rev-vdW-DF2": {"outer": {"is": "on the face", "depth_Å": -0.44, "eV_against_the_top_on_the_structures_mesh": -0.39}, "inner": {"is": "shallow", "depth_Å": 0.92, "eV_against_the_top_on_the_structures_mesh": -0.13}}}, "from the shallow state to the deep state": {"route": "PET-MAD's route has 2 saddles, of which DFT tried the highest 2.", "inward": {"barrier_eV": {"rev-vdW-DF2": 2.1, "RPBE": 2.07, "BEEF-vdW": 2.1, "r²SCAN+rVV10": 2.27, "range": "0.20 eV, 9% of their mean size"}, "rev-vdW-DF2_zero_point_change_to_the_top_eV": -0.03, "rev-vdW-DF2_prefactor_at_300_°C_per_s": "9.7e+12", "log10_rate_constant_per_s": {"rev-vdW-DF2": [-9.0, -5.2, -2.4], "RPBE": [-8.8, -4.9, -2.2], "BEEF-vdW": [-9.1, -5.2, -2.5], "r²SCAN+rVV10": [-10.9, -6.7, -3.7], "range": [2.1, 1.8, 1.5]}}, "outward": {"barrier_eV": {"rev-vdW-DF2": 1.8, "RPBE": 1.8, "BEEF-vdW": 1.8, "r²SCAN+rVV10": 1.97, "range": "0.17 eV, 9% of their mean size"}, "rev-vdW-DF2_zero_point_change_to_the_top_eV": -0.04, "rev-vdW-DF2_prefactor_at_300_°C_per_s": "1.0e+13", "log10_rate_constant_per_s": {"rev-vdW-DF2": [-5.9, -2.5, -0.2], "RPBE": [-5.8, -2.5, -0.1], "BEEF-vdW": [-5.9, -2.5, -0.2], "r²SCAN+rVV10": [-7.7, -4.0, -1.5], "range": [1.9, 1.5, 1.4]}}, "top_in_rev-vdW-DF2": {"depth_Å": 3.92, "height_over_the_clean_face's_outermost_atoms_Å": -4.61, "nearest_neighbours_Å": {"Al": [1.87, 1.94, 2.15, 2.2], "Ti": [2.21, 2.24]}, "bader_charge_e": -2.75, "largest_move_of_a_film_atom_Å": 0.53, "strain_energy_of_the_film_without_its_guests_on_the_structures_mesh_eV": 1.29, "wavenumbers_cm-1": "346 797", "it_and_its_neighbours_Å": "C 0.00 0.00 -4.61; Al -0.30 -1.58 -5.56; Al 0.06 1.73 -3.74; Al -0.04 -1.01 -2.71; Al 2.11 0.08 -5.23; Ti -0.08 1.20 -6.46; Ti -2.18 0.11 -4.10"}, "minima_on_its_two_sides_in_rev-vdW-DF2": {"outer": {"is": "deep", "depth_Å": 3.4, "eV_against_the_top_on_the_structures_mesh": -0.74}, "inner": {"is": "deep", "depth_Å": 4.57, "eV_against_the_top_on_the_structures_mesh": -1.77}}}}, "doubts": ["Some of these results are doubtful; see the notes after them."], "notes_on_the_results": {"doubts": ["The top before the deep state has a whole plane of the film shifted sideways by 0.3 Å, so its energy may depend on the slab's size."]}, "run_times": ["rev-vdW-DF2 single points on a crystal at several volumes in VASP (4 atoms): 546 s on 16 vCPUs (AMD EPYC).", "RPBE single points on a crystal at several volumes in VASP (4 atoms): 60 s on 16 vCPUs (AMD EPYC).", "BEEF-vdW single points on a crystal at several volumes in VASP (4 atoms): 553 s on 16 vCPUs (AMD EPYC).", "r²SCAN+rVV10 single points on a crystal at several volumes in VASP (4 atoms): 242 s on 16 vCPUs (AMD EPYC).", "a search with the learned potential PET-MAD, 6 runs (54 to 55 atoms): 3 to 1,159 s each on 16 vCPUs (AMD EPYC, Intel Xeon).", "rev-vdW-DF2 relaxation of a slab in VASP, with the learned potential PET-MAD choosing the steps, 7 runs (54 to 55 atoms): 295 to 758 s each on 16 vCPUs (AMD EPYC, Intel Xeon).", "rev-vdW-DF2 single point on a slab in VASP, with Bader's charges by critic2, 7 runs (54 to 55 atoms): 334 to 1,061 s each on 16 vCPUs (AMD EPYC, Intel Xeon).", "RPBE, BEEF-vdW and r²SCAN+rVV10 single points on a slab in VASP, 6 runs (54 to 55 atoms): 1,488 to 2,460 s each on 16 vCPUs (AMD EPYC, Intel Xeon).", "rev-vdW-DF2 test for spin in VASP (54 atoms): 953 s on 16 vCPUs (AMD EPYC).", "rev-vdW-DF2 test for spin, force constants of a guest, and single point without it in VASP, 5 runs (55 atoms): 2,093 to 5,729 s each on 16 vCPUs (AMD EPYC, Intel Xeon).", "rev-vdW-DF2 search for a saddle in VASP, with the learned potential PET-MAD choosing the steps, 6 runs (55 atoms): 641 to 1,458 s each on 16 vCPUs (AMD EPYC, Intel Xeon).", "rev-vdW-DF2 band between two minima in VASP, with the learned potential PET-MAD choosing the steps (55 atoms): 601 s on 32 vCPUs (AMD EPYC).", "rev-vdW-DF2 relaxations from a saddle's two sides in VASP, with the learned potential PET-MAD choosing the steps, 2 runs (55 atoms): 1,527 to 3,263 s each on 16 vCPUs (AMD EPYC, Intel Xeon).", "rev-vdW-DF2 relaxation of a molecule, and its single points in four functionals, in VASP, 2 runs (2 to 5 atoms): 132 to 153 s each on 16 vCPUs (AMD EPYC)."]}